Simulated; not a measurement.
{"formula": "Cu3Ti3NbO12", "space_group": "R-3", "property": "orbital make-up of the electronic states", "method": {"name": "r²SCAN, with Löwdin's projections of the states", "program": "our DFT code", "known_error": "In our tests on 61 crystals, our DFT code and VASP agreed within 0.05 eV on a centre and 1 point on a share nine times in ten, but another choice of orbitals often changes a share by 10 to 60% of itself, and typically moves a centre by 0.1 eV, or by 0.3 for an early metal's d and 0.7 for a metal's p."}, "notes": ["Our DFT code projects the states on free atoms' orbitals, made orthogonal by Löwdin's method, and our own script averages over energy, so counts and shares are approximate.", "A shell's centre is the mean energy of the middle 80% of its filled states, over all its element's atoms, and its marks are the means around their 10% and 90% points. Its count includes its share of the bonds, so a formally empty shell has one too.", "What a shell has below the lowest energy that is counted, as in the 2s bands of N, O and F, is left out, so its count can be short.", "Energies are from the Fermi level, and states are counted down to −12 eV. A shell may have gaps between its marks, so its centre is a mean and needn't be a level. Weight in a distant band can pull a mark far out, and the centre too.", "Densities of states are of both spins, and are converged to about 5%, except beside narrow peaks and in dips. Those at the Fermi level are averaged over about 0.1 eV, so beside a steep edge they take in its tail.", "The rest of the states lies in shells that aren't named, such as most elements' outer s, or in no orbital, as between the atoms. Most metals' empty p shells aren't projected on, so their neighbours' counts and shares take in part of that weight.", "The remaining notes are on the crystal's structure and ground state.", "Without a U, r²SCAN can turn an insulating oxide or halide with moments into a metal.", "r²SCAN can give a metal moments that are too large, or that the real one lacks, and can choose the wrong order."], "caution": "The crystal's structure or ground state is in some doubt; see the notes after the results.", "values": {"filled_shells": {"Cu 3d": {"electrons_per_atom": 9.1, "centre_eV": -2.69, "lower_mark_eV": -5.3, "upper_mark_eV": -0.9}, "Ti 3d": {"electrons_per_atom": 1.9, "centre_eV": -3.96, "lower_mark_eV": -5.9, "upper_mark_eV": -1.4}, "Nb 4d": {"electrons_per_atom": 2.5, "centre_eV": -4.89, "lower_mark_eV": -6.3, "upper_mark_eV": -1.8}, "O 2p": {"electrons_per_atom": 4.9, "centre_eV": -3.45, "lower_mark_eV": -5.8, "upper_mark_eV": -1.2}}, "states_at_the_fermi_level_per_eV_per_atom": 0.15, "mean_states_per_eV_per_atom_in_ranges_from_the_fermi_level": {"−1.5 to 0 eV": 0.61, "−0.3 to 0 eV": 0.26, "0 to 0.3 eV": 0.12, "0 to 1.5 eV": 0.13}, "shares_at_the_fermi_level_percent": {"O 2p": 49, "Cu 3d": 34, "Ti 3d": 10, "Nb 4d": 3, "the rest": 4}, "states_at_the_fermi_level_per_eV_per_atom_of_its_element": {"Cu 3d": 0.33, "Ti 3d": 0.1, "Nb 4d": 0.087, "O 2p": 0.12}}, "structure": {"cell": {"a": 10.466, "c": 6.35}, "sites": [["Cu", "9d", 0.5, 0, 0.5], ["Ti", "9e", 0.5, 0, 0], ["Nb", "3a", 0, 0, 0], ["O", "18f", 0.0144, 0.1646, 0.1727], ["O", "18f", 0.0447, 0.2697, 0.5891]], "relaxed_in": "r²SCAN", "starting_structure": "a calculated one from the Materials Project"}, "ground_state": {"method": "r²SCAN", "program": "our DFT code", "energy_above_hull_meV_per_atom": 53, "magnetic_order": "antiferromagnetic"}, "notes_on_the_results": {"notes": ["Within 1.5 eV of the Fermi level the density of states, per eV and atom and averaged over about 0.1 eV, is highest (1.23) at −1.30 eV. Unaveraged, it is under 0.002, as in a gap or a very light band, from about +0.83 to +1.03 eV.", "The remaining notes are on the crystal's structure and ground state.", "In its magnetic order, a distortion strains the crystal by up to 1.1% and shifts atoms by up to 0.04 Å, which is averaged out in the structure that is given."]}, "run_times": {"this_property": ["Our DFT code, r²SCAN single point with density of states (38 atoms, 144 k-points, 847-point k-mesh for the density of states, spin-polarised): 7.3 min on 16 vCPUs (AMD EPYC)."]}}